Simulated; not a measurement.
{"formula": "Sn2SbTe", "space_group": "R-3m", "property": "Bader charges", "method": {"name": "r²SCAN+rVV10, with Bader's analysis of the density", "program": "our DFT code", "known_error": "In our tests on over 100 crystals, our DFT code's and VASP's mean charges of an element differed by 0.01 e in the median, and by about 0.3 e at most, in perchlorates, where our DFT code's match a calculation with all the electrons."}, "notes": ["A Bader charge is not an oxidation state: in a salt it's usually smaller, and in an alloy it also counts how the atoms share the space.", "Our own script averages the atoms' charges, and gives any maximum of the density on a bond between two like atoms of a non-metal or metalloid to those atoms.", "Electrons between the atoms, as in an electride, count as an atom's unless the density has a maximum there.", "The values leave out spin–orbit coupling."], "structure": {"cell": {"a": 4.348, "c": 21.766}, "sites": [["Sn", "6c", 0, 0, 0.2544], ["Sb", "3a", 0, 0, 0], ["Te", "3b", 0, 0, 0.5]], "relaxed_in": "r²SCAN+rVV10", "starting_structure": "a calculated one from the Alexandria database"}, "values": {"mean_charges_e": {"Sn": 0.52, "Sb": -0.47, "Te": -0.57}, "mean_basin_volumes_Å3": {"Sn": 25.4, "Sb": 32.4, "Te": 35.6}}, "ground_state": {"method": "r²SCAN+rVV10", "program": "our DFT code", "energy_above_hull_meV_per_atom": 34, "magnetic_order": "none"}, "run_times": {"this_property": ["Our DFT code, r²SCAN+rVV10 single point with Bader charges (4 atoms, 2,025 k-points): 37 s on 4 vCPUs (Intel Xeon)."]}}